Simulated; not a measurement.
{"property": "migration barrier of a dopant or an impurity", "host": "BN", "host_structure": "hexagonal", "guest": "Cu", "defect": "interstitial Cu", "charge": 0, "unpaired_electrons": 1, "choice_of_charge": "A rough first look in r²SCAN tried the charges +2, +1 and 0, and set aside +2, for which it had no lowest form that held its carriers. This one was taken as the lowest of the rest over part of the gap. It needn't be the stable one at a given Fermi level.", "definition": "The highest point of the lowest path that was found on which the guest can travel without end in at least one direction, counted from the defect's lowest form (a form is a relaxed local minimum), at a fixed charge and spin. As for diffusion in equilibrium, the path needn't pass through that form, though a guest that starts there has to get out of it first. The guest may take a host atom's site while that atom stays beside it (within 3.3 Å for the lowest form, unless the path has a lower one, and about 4.7 Å on the way, or 0.3 Å more in the larger cell). It leaves out the energy to form the defect, and any trapping at others.", "method": "Plane-wave PAW DFT in our DFT code, on the host's measured lattice (Wyckoff, Crystal Structures, volume 1, 1963), with the supercell fixed and all atoms free, but for one far atom in each layer, whose two coordinates along the layer were fixed to keep the layers in register. Forms were relaxed from many starts and joined by climbing-image elastic bands, in r²SCAN at 420 eV, in 128 sites with one mean-value k-point. The search then went on from its low forms and hops in 432 sites with the Γ point. In all it took 58 relaxations and 47 bands in r²SCAN. r²SCAN's barrier is from single points on the deciding structures, at 520 eV with one mean-value k-point. HSE06's adds to each of those the change from r²SCAN to HSE06 in the 128-site cell, where both relaxed the forms and the bands. HSE06 had no search of its own. The number of unpaired electrons was held, and a path on which it changes could be lower. There is no zero-point, thermal, spin–orbit or added dispersion term.", "known_errors": "Against measured barriers of interstitials, r²SCAN missed 13 in covalent semiconductors, mostly silicon, by 0.11 eV on average (at worst 0.75 too low); 5 of H, Li and He in TiO₂, SnO₂ and In₂O₃ by 0.42 eV on average (at worst 1.15 too low); and 10 loosely measured ones, most in nitrides, by 0.43 eV on average (at worst 1.15 too low). HSE06 did about as well. None was of a halogen or in HfO₂, ZrO₂ or Al₂O₃, and a measured barrier can include trapping or be along a harder direction. The search can miss a lower form or path. A second one, with other random starts and twice the effort, moved 3 of 97 barriers by over 0.1 eV. VASP, on the same structures, came within 0.02 eV of 18 r²SCAN barriers of closed-shell defects in hosts with a gap, on average, and 0.11 at worst.", "migration_barrier_eV": {"r2SCAN": 0.2, "HSE06": 0.2}, "r2SCAN_barrier_is_for_travel": "within the (0 0 1) plane", "directions": {"about": "These are r²SCAN's as relaxed, and those by extent count from form A. Directions and planes are in the conventional cell, and stand for their equivalents, which together may span more dimensions than one path does. All but the lowest had a lighter search, and so are upper bounds.", "r2SCAN_barriers_by_extent_of_travel_eV": {"within the (0 0 1) plane": 0.2}}, "path": {"about": "Structures and energies here are r²SCAN's as relaxed, before the final single points, and energies count from form A. A letter stands for all of a form's copies by symmetry, and a hop may be taken either way. Up to five of the lowest forms are listed, with those on the path. Other atoms than those named may lie well off their sites.", "forms": {"A": {"r2SCAN_energy_eV": 0.0, "is": "Cu between the sites. Nearest to the guest are 1 N at 2.00 Å, 1 B at 2.04 Å and 3 B at 2.36 to 2.37 Å."}}, "hops": [{"hop": 1, "between": ["A", "A"], "largest_moves": "Cu by 1.5 Å", "r2SCAN_energies_along_it_eV": [0.0, 0.11, 0.2, 0.15, 0.05, 0.0], "is_the_highest": true}], "a_sequence_of_hops_that_repeats": [1], "at_the_highest_saddle": "Nearest to the guest are 2 B at 2.17 to 2.18 Å, 4 N at 2.33 to 2.54 Å and 2 B at 2.51 to 2.52 Å."}, "r2SCAN_as_relaxed_by_sites_in_the_supercell_eV": {"128": 0.19, "432": 0.2, "128, for the larger cell's form and saddle": 0.19}, "structures": {"about": "The cells are the host's measured ones. The atoms are those within 4.5 Å of the guest, in Å from it, as r²SCAN relaxed them. The saddle needn't lie beside the lowest form.", "space_group": "P6_3/mmc (194)", "conventional_cell_ang": [[2.504, 0.0, 0.0], [-1.252, 2.169, 0.0], [0.0, 0.0, 6.661]], "supercell_ang": [[15.024, 0.0, 0.0], [-7.512, 13.011, 0.0], [0.0, 0.0, 19.983]], "lowest_form": ["Cu 0.00 0.00 0.00", "N 0.00 0.02 2.00", "B 0.00 0.02 -2.04", "B 1.27 -0.72 1.85", "B -1.27 -0.72 1.86", "B 0.00 1.49 1.85", "N -1.28 -0.72 -2.18", "N 1.28 -0.72 -2.18", "N 0.00 1.49 -2.18", "N 1.26 -2.16 1.77", "N -1.26 -2.16 1.78", "N 2.51 0.02 1.77", "N -2.51 0.02 1.77", "N -1.26 2.19 1.77", "N 1.26 2.19 1.77", "B -1.26 -2.15 -2.06", "B 1.26 -2.15 -2.06", "B -2.51 0.01 -2.06", "B 2.51 0.01 -2.06", "B -1.25 2.20 -2.06", "B 1.25 2.20 -2.06", "B 0.00 -2.88 1.73", "B 2.51 1.47 1.73", "B -2.51 1.47 1.73", "N 0.00 -2.87 -2.00", "N -2.50 1.46 -2.00", "N 2.50 1.46 -2.00", "B 2.51 -2.88 1.65", "B -2.51 -2.88 1.66", "B 3.76 -0.71 1.65", "B -3.76 -0.71 1.65", "B -1.25 3.64 1.65", "B 1.25 3.64 1.65", "N -2.51 -2.88 -1.95", "N 2.51 -2.88 -1.95", "N -3.76 -0.71 -1.95", "N 3.76 -0.71 -1.95", "N -1.25 3.64 -1.95", "N 1.25 3.64 -1.95"], "highest_saddle": ["Cu 0.00 0.00 0.00", "B -0.98 0.23 1.93", "B 0.27 0.96 -1.93", "N 0.29 0.97 2.10", "N -1.00 0.23 -2.10", "B 1.54 0.23 1.97", "B -0.99 -1.22 -1.97", "N 1.54 0.22 -1.98", "N -0.98 -1.23 2.00", "B 1.54 -1.23 -1.94", "N 1.53 -1.22 1.96", "N 0.28 -1.95 -1.95", "B 0.28 -1.95 1.95", "N 0.27 2.41 -1.89", "N -2.24 0.96 1.89", "B 0.28 2.41 1.94", "B -2.24 0.95 -1.94", "B 2.78 0.95 -1.85", "N 2.79 0.95 1.86", "N -2.23 -1.94 -1.85", "B -2.23 -1.95 1.86", "B -0.98 3.12 -1.83", "B -2.23 2.40 1.83", "N -0.97 3.12 1.83", "N -2.23 2.40 -1.83", "N 2.78 -1.94 -1.82", "B 2.78 -1.94 1.82", "B 0.27 -3.39 -1.82", "N 0.28 -3.39 1.83", "B 1.53 3.12 -1.80", "B -3.48 0.23 1.80", "N 1.53 3.13 1.83", "N -3.49 0.23 -1.83", "N 2.78 2.40 -1.78", "N -3.48 -1.22 1.78", "B 2.78 2.40 1.81", "B -3.48 -1.22 -1.80", "N 4.03 0.23 -1.76", "B 4.04 0.23 1.77", "B -2.23 -3.39 -1.77", "N -2.23 -3.39 1.77"]}, "warnings_in_any_run_including_those_set_aside": {"cutoff_below_recommended": "The cutoff of 420 eV is below the recommended 500 eV.", "lost_moment": "An atom or the cell lost its initial magnetic moment.", "changed_spin": "The magnetic moment of an atom or the cell changed by 0.0 Bohr magnetons between two SCF runs.", "neb_end_point": "The last end point has a residual force of 0.517 eV/Å, so the barrier from this end point is underestimated.", "neb_electronic_states": "The barrier may be based on energies from two different electronic states."}, "run_times": ["a first look at one charge, with several r²SCAN relaxations side by side, in our DFT code (129 atoms): 343 s on 16 vCPUs (AMD EPYC).", "a stretch of the search, which is many r²SCAN relaxations and elastic bands, in our DFT code, 2 runs (129 atoms): 3,044 to 6,591 s each on 16 vCPUs (AMD EPYC).", "r²SCAN single point, in our DFT code, 2 runs (129 atoms): 21 to 25 s each on 16 vCPUs (AMD EPYC).", "a stretch of the search, which is many r²SCAN relaxations and elastic bands, in our DFT code (433 atoms): 5,886 s on 32 vCPUs (AMD EPYC).", "r²SCAN single point, at the higher cutoff and on the finer mesh, in our DFT code, 2 runs (433 atoms): 197 to 200 s each on 16 vCPUs (AMD EPYC).", "relaxations in r²SCAN and then in HSE06, in our DFT code (129 atoms): 180 s on 16 vCPUs (AMD EPYC).", "elastic bands in r²SCAN and then in HSE06, with their ends' relaxations, in our DFT code (129 atoms): 851 s on 16 vCPUs (AMD EPYC).", "HSE06 single point, in our DFT code (129 atoms): 99 s on 16 vCPUs (AMD EPYC)."]}